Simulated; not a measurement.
{"subject": "A step of wet etching: the Ge–Ge bond of GeH₃–GeH₃, attacked in water by H₂SO₅, as an oxidant, with 3 further water molecules", "context": "The cluster is a free molecule that stands for one site of germanium, with no lattice to hold it. The etchant is met in sulfuric acid with H₂O₂. Clusters and etchants are crossed systematically, so this needn't be a workable etch, and one step's rate isn't a film's etch rate.", "cluster_smiles": "[GeH3:1][GeH3:2]", "etchant_smiles": "[OH:3][O:4]S(O)(=O)=O", "numbered_atoms": "1 is the centre, 2 leaves it, and 3 or an atom like it attacks, and parts from 4. Protons on N, O, S and halogens are free to move, so the names are of the starting forms.", "total_charge": 0, "method": {"search": "A learned potential (OrbMol-v2), with a correction for the solvent that we fitted to DFT, searched at random for the complexes, intermediates and saddles, with protons passing directly or by way of the other molecules. It kept only paths on which the named etchant breaks the named bond, though a water may bind the centre too, and which leave the cluster's other bonds whole. So an attack by another of the molecules, on another bond or on a capping group may be faster. Most of that search ran on a quicker network that we taught to copy the potential, which then refined the lowest. A further search sought only a 1,2-shift, in which the oxidant's O binds one end of the bond, and the other end moves on to it as the oxidant splits. All structures are closed shells, so no path by way of radicals, or of the solid's own electrons and holes, was searched.", "structures_and_vibrations": "B3LYP-D4 in PySCF, in a C-PCM continuum of water with SMD's radii (but at least 2 Å for metals), then converged the lowest candidates, followed each saddle downhill to both its ends by relaxations in short steps, and gave the vibrations, by differences of its forces. Its basis is def2-SVP on H to F, and def2-TZVP on heavier atoms without the main groups' f functions, with diffuse functions on N, chalcogens and halogens. Every structure, vibration and energy here is from DFT or beyond. ", "energies": "Final energies are single points by PySCF, in the def2-TZVPD basis with density fitting, in SMD's continuum of water at 25 °C, with SMD18's radii for Br and I and at least 2 Å for each metal. Elements past Kr have def2's scalar-relativistic core potentials, and there is no other relativity, no spin–orbit coupling and no counterpoise correction. The second continuum is C-PCM, with 1.2 times the van der Waals radii (1.32 Å for H, and at least 2.4 Å for metals) and no surface tensions. The values in a vacuum are on the same structures. There most ions with two or more negative charges don't bind their last electrons, which only the basis holds in. CCSD(T) is a composite estimate of its basis limit in a vacuum, with ωB97M-V's solvation energy added: Hartree–Fock in quadruple zeta, MP2's correlation extrapolated from triple and quadruple zeta (both by PySCF), and Psi4's DLPNO-CCSD(T) less its local MP2 in triple zeta, with its normal cut-offs, but for a tight one on pairs and looser ones on triples. The bases are jun-cc-pV(n+d)Z for H, B to F and Al to Cl, cc-pwCVnZ for the d block, and aug-cc-pwCVnZ less its highest diffuse shell for the heavier p block, with core potentials from Cu on. The d block's outer cores and the heavier p block's d shells are correlated, and other cores are frozen. On 14 small reactions of ours, the local approximation was 0.014 eV (0.6% of their mean size) from canonical CCSD(T) on average, and at most 0.04 eV (3%), and bound every complex a little too weakly.", "charges_and_bond_orders": "Charges, Wiberg's bond orders (both in intrinsic atomic orbitals) and frontier levels are ωB97M-V's in SMD. Atoms are numbered by their lines in that point's own structure, and angles are in degrees.", "free_energies": "A free energy adds to each method's energy the zero-point and thermal terms of a rigid rotor and harmonic oscillator, with Grimme's free-rotor entropy for soft modes, at 1 mol/L. Each state is the lowest arrangement that was found for it, with no symmetry number or entropy of conformers, so values are for one bond. Changes of conformer and of hydrogen bonds, the moves of protons away from an intermediate's centre or within the reactants' and products' complexes, and a metal's uptake of water are all taken to be fast.", "barriers_and_rates": "The barrier is the largest rise in free energy along the path, from the separate reactants, their complex, or any intermediate that is reached before that rise's top. B3LYP-D4, with estimated thermal terms, judges which minima off the path are so reached. But where such a minimum seemed deep enough to raise the barrier, and its way in lay within about 30 kJ/mol of that top, ωB97M-V at 25 °C settles it for all methods. Every method's barrier is along the path that is lowest by ωB97M-V, which needn't be its own lowest. Rates are Eyring's, with no tunnelling or recrossing. The continuum is that of pure water at 25 °C at every temperature, which is a rough stand-in for a hot or concentrated bath, and its own entropy is counted in the energy. Bringing molecules together costs a gas's entropy here, so a barrier from the separate reactants probably grows too fast with temperature, by roughly 15 kJ/mol in 100 K, and these rates give no reliable activation energy."}, "known_errors": "These calculations missed their check against measurements, in every method. On 31 measured rates of molecules in water, ωB97M-V's barriers are 13 kJ/mol (17%) off on average, which is over a hundredfold in rate. It orders 49 of 53 clearly different pairs of molecules' rates rightly, but its differences are about as far off as the measured ones are large. Against 19 etch rates of Si, Ge and their compounds, each taken as one site's barrier, it's 27 kJ/mol (30%) off, and orders only 16 of 21 clear pairs rightly, so it doesn't predict selectivities. Its 22 activation energies are 30 kJ/mol (51%) too low on average. No molecule tested an oxidation, fluoride's attack on Si, or any bond of Si or Ge but Si–O, and nothing tested HfO₂, ZrO₂, a low-k film or any III–V compound but AlN. For bonds of Ge, ωB97M-V rightly makes SiGe slower than Si in TMAH, but with a barrier 40 kJ/mol (46%) too high. That of Ge in H₂O₂ is 57 (83%) too high, which wrongly makes it slower than Si there, though it really etches far faster. In our oxidations by peroxides, ωB97M-V is on average 14 kJ/mol (about 12% of the barrier) above CCSD(T) at 100 highest saddles whose O–O is over 1.7 Å, by up to 49, but on average level with it at 292 shorter ones. So a barrier with a long O–O is probably too high, and its choice between two mechanisms with unlike O–O lengths is unreliable. The products' complex is the lowest oxidised form that was found, which may lie further steps beyond the last saddle. In our own tests, three new searches in place of the one, with an earlier and less thorough way of following them up, moved 102 barriers by 4 kJ/mol (6%) on average, 13 of them by over 10, and by at most 26. Converging and vibrating the structures again in a triple-zeta basis on every atom moved 21 smaller cases' barriers by 1.2 kJ/mol (1.4%) on average, and by at most 4. The forces leave out the grid's response. Adding it, on a finer grid, moved 34 structures' free energies by 0.3 kJ/mol on average (0.4% of a typical barrier), and by at most 3.", "separate_reactants": {"about": "The zero of every level is the cluster alone at 1 mol/L, and the etchant together with its waters at 1 mol/L, each in the continuum. That leaves out the coming together of HSO₅⁻ and H₃O⁺ from a dilute bath, whose free energy is +20 kJ/mol by ωB97M-V at 1 mol/L, from three waters round each.", "cluster": {"centre": "Ge1", "centre's_charge": 0.27, "centre's_neighbours": [{"atoms": "Ge1–Ge2", "group": "GeH₃, which leaves", "length_ang": 2.433, "bond_order": 1.0, "charge": 0.27}, {"atoms": "Ge1–H3", "group": "H", "length_ang": 1.543, "bond_order": 0.97, "charge": -0.09, "angle_from_the_leaving_atom": 111}, {"atoms": "Ge1–H4", "group": "H", "length_ang": 1.543, "bond_order": 0.97, "charge": -0.09, "angle_from_the_leaving_atom": 111}, {"atoms": "Ge1–H5", "group": "H", "length_ang": 1.543, "bond_order": 0.97, "charge": -0.09, "angle_from_the_leaving_atom": 111}], "highest_filled_eV": -9.832, "lowest_empty_eV": 1.434}, "etchant_with_its_waters": {"molecules": "HSO₅⁻ + H₃O⁺ + 2 H₂O", "highest_filled_eV": -10.793}}, "mechanism": "oxidation in one step", "lowest_path_found": [{"point": "the reactants' complex", "molecules": "HSO₅⁻ + Ge₂H₆ + H₃O⁺ + 2 H₂O", "free_energy_at_25_C_kJ_per_mol": {"ωB97M-V": 30.2, "PBE0-D3(BJ)": 29.0, "r²SCAN-D4": 30.9, "LC-ωPBE-D3(BJ)": 27.5, "ωB97M-V in C-PCM": 40.3}, "energy_without_thermal_terms_by_ωB97M-V_kJ_per_mol": -15.7, "centre": "Ge1", "centre's_charge": 0.27, "centre's_neighbours": [{"atoms": "Ge1–Ge2", "group": "GeH₃, which leaves", "length_ang": 2.438, "bond_order": 1.0, "charge": 0.27}, {"atoms": "Ge1–H12", "group": "H", "length_ang": 1.54, "bond_order": 0.97, "charge": -0.09, "angle_from_the_leaving_atom": 112}, {"atoms": "Ge1–H13", "group": "H", "length_ang": 1.547, "bond_order": 0.95, "charge": -0.11, "angle_from_the_leaving_atom": 111}, {"atoms": "Ge1–H14", "group": "H", "length_ang": 1.543, "bond_order": 0.97, "charge": -0.08, "angle_from_the_leaving_atom": 111}]}, {"point": "saddle 1", "what": "Between the two ends of its descents, Ge1–O3 forms, Ge2–O3 forms, Ge1–Ge2 breaks, O3–O4 breaks, H18 moves from O3 to O4 and H20 moves from O9 to O11.", "unstable_mode_per_cm": "533i", "that_mode_mostly_changes": ["O3–O4", "Ge2–O3", "Ge1–O3"], "free_energy_at_25_C_kJ_per_mol": {"ωB97M-V": 153.4, "PBE0-D3(BJ)": 123.3, "r²SCAN-D4": 89.5, "LC-ωPBE-D3(BJ)": 174.6, "ωB97M-V in C-PCM": 167.3}, "energy_without_thermal_terms_by_ωB97M-V_kJ_per_mol": 112.7, "centre": "Ge1", "centre's_charge": 0.38, "centre's_neighbours": [{"atoms": "Ge1–Ge2", "group": "GeH₃(O), which leaves", "length_ang": 2.602, "bond_order": 0.71, "charge": 0.36}, {"atoms": "Ge1–O3", "group": "OH(Ge)(O)", "length_ang": 2.41, "bond_order": 0.22, "charge": -0.4, "hydrogen_bonds_accepted": 0, "angle_from_the_leaving_atom": 60}, {"atoms": "Ge1–H12", "group": "H", "length_ang": 1.553, "bond_order": 0.91, "charge": -0.1, "angle_from_the_leaving_atom": 93}, {"atoms": "Ge1–H13", "group": "H", "length_ang": 1.534, "bond_order": 0.96, "charge": -0.08, "angle_from_the_leaving_atom": 112}, {"atoms": "Ge1–H14", "group": "H", "length_ang": 1.534, "bond_order": 0.97, "charge": -0.07, "angle_from_the_leaving_atom": 120}], "other_changing_bonds": [{"atoms": "Ge2–O3", "length_ang": 2.496, "bond_order": 0.2}, {"atoms": "O3–O4", "length_ang": 1.769, "bond_order": 0.63}, {"atoms": "O9–H20", "length_ang": 1.064, "bond_order": 0.59}, {"atoms": "O11–H20", "length_ang": 1.429, "bond_order": 0.25}], "other_imaginary_modes_counted_as_real_per_cm": ["5i"]}, {"point": "the products' complex", "molecules": "HSO₄⁻ + Ge₂H₆O + H₃O⁺ + 2 H₂O", "free_energy_at_25_C_kJ_per_mol": {"ωB97M-V": -350.8, "PBE0-D3(BJ)": -341.1, "r²SCAN-D4": -339.7, "LC-ωPBE-D3(BJ)": -356.8, "ωB97M-V in C-PCM": -333.8}, "energy_without_thermal_terms_by_ωB97M-V_kJ_per_mol": -405.2, "centre": "Ge1", "centre's_charge": 0.81, "centre's_neighbours": [{"atoms": "Ge1–Ge2", "group": "GeH₃(O), which leaves", "length_ang": 3.262, "bond_order": 0, "charge": 0.81}, {"atoms": "Ge1–O3", "group": "O(Ge)", "length_ang": 1.853, "bond_order": 0.68, "charge": -0.87, "hydrogen_bonds_accepted": 2}, {"atoms": "Ge1–H12", "group": "H", "length_ang": 1.533, "bond_order": 0.95, "charge": -0.09}, {"atoms": "Ge1–H13", "group": "H", "length_ang": 1.531, "bond_order": 0.95, "charge": -0.09}, {"atoms": "Ge1–H14", "group": "H", "length_ang": 1.534, "bond_order": 0.94, "charge": -0.09}]}], "barrier": {"at_25_C_kJ_per_mol": {"ωB97M-V": 153.4, "PBE0-D3(BJ)": 123.3, "r²SCAN-D4": 89.5, "LC-ωPBE-D3(BJ)": 174.6, "ωB97M-V in C-PCM": 167.3}, "range_over_the_methods_kJ_per_mol": 85.1, "that_range_as_percent_of_ωB97M-V's_barrier": 55, "by_ωB97M-V_it_runs": "from the separate reactants to saddle 1", "its_parts_by_ωB97M-V_kJ_per_mol": {"energy_in_a_vacuum": 106.3, "the_continuum": 6.4, "zero_point_energy": -4.3, "thermal_enthalpy": 2.7, "minus_T_times_entropy": 42.2}, "the_same_rise_by_the_structures'_B3LYP-D4_kJ_per_mol": 117.9}, "rates": [{"celsius": 25, "barrier_by_ωB97M-V_kJ_per_mol": 153.4, "log10_of_the_rate_per_second_with_1_mol_per_L_of_etchant_with_its_parts_together": {"ωB97M-V": -14.1, "PBE0-D3(BJ)": -8.8, "r²SCAN-D4": -2.9, "LC-ωPBE-D3(BJ)": -17.8, "ωB97M-V in C-PCM": -16.5}}, {"celsius": 80, "barrier_by_ωB97M-V_kJ_per_mol": 162.0, "log10_of_the_rate_per_second_with_1_mol_per_L_of_etchant_with_its_parts_together": {"ωB97M-V": -11.1, "PBE0-D3(BJ)": -6.6, "r²SCAN-D4": -1.7, "LC-ωPBE-D3(BJ)": -14.2, "ωB97M-V in C-PCM": -13.2}}, {"celsius": 130, "barrier_by_ωB97M-V_kJ_per_mol": 169.8, "log10_of_the_rate_per_second_with_1_mol_per_L_of_etchant_with_its_parts_together": {"ωB97M-V": -9.1, "PBE0-D3(BJ)": -5.2, "r²SCAN-D4": -0.8, "LC-ωPBE-D3(BJ)": -11.8, "ωB97M-V in C-PCM": -10.9}}], "net_reaction": {"about": "That bond's reaction with the neutral reagent, between separate molecules in the continuum with no explicit water, each at 1 mol/L but for water, which is pure. The path's own products may differ from these, as by taking up water. Against eight measured equilibria, ωB97M-V's net reactions are 28 kJ/mol (109%) too favourable for the four in which HF replaces a borate's OH, and 6 (47%) off on average for the rest.", "smiles": "O=S(=O)(O)OO + [GeH3][GeH3] >> O=S(=O)(O)O + [GeH3][O][GeH3]", "free_energy_at_25_C_kJ_per_mol": {"ωB97M-V": -368.8, "PBE0-D3(BJ)": -352.4, "r²SCAN-D4": -353.8, "LC-ωPBE-D3(BJ)": -370.3, "CCSD(T)": -373.1, "ωB97M-V in C-PCM": -362.3}, "energy_without_thermal_terms_by_ωB97M-V_kJ_per_mol": -371.0}, "starts_in_the_search": 12584, "doubts": ["Some of these results are doubtful; see the notes after them."], "series": ["Ge–GeH₃, with H or GeH₃ on the centre, in which what changes is the number of GeH₃ groups on the centre", "Ge–GeH₃, with H or OH on the centre, in which what changes is the number of OH groups on the centre", "Ge–GeH₃, with H or F on the centre, in which what changes is the number of F groups on the centre", "MH₃–M′H₃, in which what changes is the elements M and M′", "GeH₃–GeH₃ with each etchant"], "structures_ang": {"the separate cluster": ["Ge -0.333 -0.964 0.664", "Ge 0.333 0.964 -0.664", "H 0.904 -1.778 1.098", "H -1.261 -1.890 -0.148", "H -1.086 -0.516 1.933", "H -0.903 1.782 -1.091", "H 1.267 1.886 0.146", "H 1.079 0.516 -1.937"], "the reactants' complex": ["Ge 2.714 -0.063 -0.369", "Ge 2.353 -0.782 -2.670", "O -0.804 1.836 -0.205", "O -0.911 1.319 -1.540", "S -1.601 -0.198 -1.505", "O -0.688 -1.013 -0.707", "O -2.905 -0.027 -0.888", "O -1.606 -0.491 -2.917", "O -3.229 -0.270 1.899", "O 0.575 1.112 2.768", "O -0.766 -0.910 1.941", "H 2.247 -1.123 0.646", "H 1.943 1.246 -0.075", "H 4.206 0.234 -0.109", "H 3.708 -0.964 -3.385", "H 1.538 0.269 -3.446", "H 1.600 -2.124 -2.717", "H -0.640 -0.983 0.948", "H 1.258 1.345 2.117", "H 0.125 1.622 0.025", "H -1.769 -0.683 2.048", "H -3.283 -0.178 0.922", "H 0.009 1.900 2.827", "H -3.847 -0.983 2.129", "H -0.226 -0.094 2.262"], "saddle 1": ["Ge 2.091 -2.192 -0.841", "Ge 2.033 -0.253 0.893", "O 0.116 -1.799 0.484", "O -1.566 -2.277 0.748", "S -2.460 -0.980 0.638", "O -1.993 -0.028 1.650", "O -3.789 -1.512 0.914", "O -2.324 -0.456 -0.723", "O -0.382 2.964 -0.986", "O -0.889 2.421 1.405", "O -0.403 0.757 -2.142", "H 3.568 -1.913 -1.230", "H 1.193 -1.903 -2.051", "H 1.991 -3.644 -0.355", "H 1.618 -0.495 2.349", "H 1.276 0.912 0.253", "H 3.558 0.008 0.860", "H 0.368 -2.313 1.278", "H -1.102 3.510 -1.350", "H -0.373 2.037 -1.508", "H -0.608 2.752 0.025", "H -0.044 2.349 1.876", "H -1.290 1.515 1.453", "H -1.044 0.229 -1.600", "H 0.453 0.312 -2.040"], "the products' complex": ["Ge 2.596 -0.513 0.196", "Ge 1.390 2.517 0.147", "O 1.181 0.678 0.081", "O -2.605 -0.713 1.033", "S -1.466 -1.137 1.854", "O -1.839 -1.484 3.211", "O -0.652 -2.157 1.180", "O -0.526 0.137 2.028", "O -0.399 0.095 -1.882", "O -0.810 -2.398 -1.530", "O -2.543 1.128 -0.968", "H 2.613 -0.993 1.651", "H 2.240 -1.614 -0.806", "H 3.846 0.289 -0.190", "H 2.338 2.878 -1.003", "H -0.039 3.033 -0.046", "H 1.976 2.831 1.529", "H 0.268 0.319 -1.144", "H 0.071 0.296 1.229", "H -0.554 -0.924 -1.814", "H -1.277 0.548 -1.583", "H -0.754 -2.410 -0.542", "H -0.077 -2.952 -1.839", "H -2.626 0.537 -0.179", "H -2.351 2.010 -0.612"]}, "notes_on_the_results": {"doubts": ["The structures' own method gives a barrier 36 kJ/mol lower, so ωB97M-V's own saddle may lie elsewhere."]}, "run_times": ["search by a learned potential (OrbMol-v2) plus a model of solvation, 3 runs (25 atoms): 405 to 726 s each on 32 vCPUs (AMD EPYC, Intel Xeon).", "convergence of saddles, with the descents to their ends, by B3LYP-D4 in C-PCM water, in PySCF, 2 runs (25 atoms): 1,439 to 1,932 s each on 8 vCPUs (AMD EPYC, Intel Xeon).", "relaxation of the lowest candidates by B3LYP-D4 in C-PCM water, in PySCF, 5 runs (17 to 25 atoms): 162 to 1,300 s each on 8 vCPUs (AMD EPYC).", "vibrations by B3LYP-D4 in C-PCM water, in PySCF, 5 runs (17 to 25 atoms): 233 to 1,299 s each on 16 vCPUs (AMD EPYC, Intel Xeon).", "def2-TZVPD single points in PySCF, in four functionals in SMD water, and in ωB97M-V also in C-PCM and a vacuum, 5 runs (25 atoms): 575 to 805 s each on 8 vCPUs (AMD EPYC, Intel Xeon).", "search by a learned potential (OrbMol-v2) plus a model of solvation, 4 runs (7 to 9 atoms): 17 to 193 s each on 4 vCPUs (AMD EPYC).", "relaxation of the lowest candidates by B3LYP-D4 in C-PCM water, in PySCF, 4 runs (7 to 9 atoms): 21 to 68 s each on 4 vCPUs (AMD EPYC, Intel Xeon).", "vibrations by B3LYP-D4 in C-PCM water, in PySCF, 4 runs (7 to 9 atoms): 75 to 151 s each on 4 vCPUs (AMD EPYC).", "search by a learned potential (OrbMol-v2) plus a model of solvation, 3 runs (17 atoms): 197 to 750 s each on 16 vCPUs (AMD EPYC, Intel Xeon).", "def2-TZVPD single points in PySCF, in four functionals in SMD water, and in ωB97M-V also in C-PCM and a vacuum, 6 runs (7 to 17 atoms): 51 to 347 s each on 4 vCPUs (AMD EPYC)."]}